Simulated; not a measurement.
{"formula": "HfV2Se6", "space_group": "C2/m", "property": "orbital make-up of the electronic states", "method": {"name": "r²SCAN+rVV10, with Löwdin's projections of the states", "program": "our DFT code", "known_error": "In our tests on 61 crystals, our DFT code and VASP agreed within 0.05 eV on a centre and 1 point on a share nine times in ten, but another choice of orbitals often changes a share by 10 to 60% of itself, and typically moves a centre by 0.1 eV, or by 0.3 for an early metal's d and 0.7 for a metal's p."}, "notes": ["Our DFT code projects the states on free atoms' orbitals, made orthogonal by Löwdin's method, and our own script averages over energy, so counts and shares are approximate.", "A shell's centre is the mean energy of the middle 80% of its filled states, over all its element's atoms, and its marks are the means around their 10% and 90% points. Its count includes its share of the bonds, so a formally empty shell has one too.", "Energies are from the Fermi level, and states are counted down to −17 eV. A shell may have gaps between its marks, so its centre is a mean and needn't be a level. Weight in a distant band can pull a mark far out, and the centre too.", "Densities of states are of both spins, and are converged to about 5%, except beside narrow peaks and in dips. Those at the Fermi level are averaged over about 0.1 eV, so beside a steep edge they take in its tail.", "The rest of the states lies in shells that aren't named, such as most elements' outer s, or in no orbital, as between the atoms. Most metals' empty p shells aren't projected on, so their neighbours' counts and shares take in part of that weight.", "These states are calculated without spin–orbit coupling, which would split Hf 5d and Se 4p.", "The remaining notes are on the crystal's structure and ground state.", "Without a U, r²SCAN+rVV10 can turn an insulating sulfide or selenide with moments into a metal, as r²SCAN did GaV₄S₈ in our tests, though most such metals had no gap in HSE06 either.", "r²SCAN+rVV10 can give a metal moments that are too large, or that the real one lacks, and can choose the wrong order."], "caution": "The crystal's structure or ground state is in some doubt; see the notes after the results.", "values": {"filled_shells": {"Hf 5d": {"electrons_per_atom": 2.8, "centre_eV": null, "lower_mark_eV": null, "upper_mark_eV": -1.4}, "V 3d": {"electrons_per_atom": 3.7, "centre_eV": -2.26, "lower_mark_eV": -5.2, "upper_mark_eV": -0.4}, "Se 4p": {"electrons_per_atom": 4.4, "centre_eV": -2.88, "lower_mark_eV": -4.7, "upper_mark_eV": -1.1}}, "states_at_the_fermi_level_per_eV_per_atom": 0.27, "mean_states_per_eV_per_atom_in_ranges_from_the_fermi_level": {"−1.5 to 0 eV": 0.55, "−0.3 to 0 eV": 0.28, "0 to 0.3 eV": 0.52, "0 to 1.5 eV": 0.48}, "shares_at_the_fermi_level_percent": {"V 3d": 55, "Se 4p": 39, "Hf 5d": 4, "the rest": 2}, "states_at_the_fermi_level_per_eV_per_atom_of_its_element": {"Hf 5d": 0.1, "V 3d": 0.67, "Se 4p": 0.16}}, "structure": {"cell": {"a": 16.188, "b": 3.511, "c": 7.558, "beta": 108.64}, "sites": [["Hf", "2a", 0, 0, 0], ["V", "4i", 0.3246, 0, 0.6554], ["Se", "4i", 0.1726, 0, 0.1024], ["Se", "4i", 0.1662, 0, 0.5768], ["Se", "4i", 0.4947, 0, 0.7394]], "relaxed_in": "r²SCAN+rVV10", "starting_structure": "a calculated one from the Alexandria database"}, "ground_state": {"method": "r²SCAN+rVV10", "program": "our DFT code", "energy_above_hull_meV_per_atom": 50, "magnetic_order": "ferromagnetic", "kind_of_order_is_decided_in_this_method": false}, "notes_on_the_results": {"notes": ["Part of Hf 5d lies far down, among the s bands, which pull its lower mark down to −11.3 eV, and can pull its centre too, which comes out at −3.72 eV, so neither is given as a value.", "Within 1.5 eV of the Fermi level the density of states, per eV and atom and averaged over about 0.1 eV, is highest (0.83) at −1.35 eV. Within 1.5 eV of the Fermi level it is lowest (0.22) at −0.10 eV.", "The remaining notes are on the crystal's structure and ground state.", "The magnetic order is undecided, since the lowest states are too close to rank with confidence."]}, "run_times": {"this_property": ["Our DFT code, r²SCAN+rVV10 single point with density of states (9 atoms, 500 k-points, 3,249-point k-mesh for the density of states, spin-polarised): 2.5 min on 16 vCPUs (AMD EPYC)."]}}